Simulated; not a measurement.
{"formula": "Sc4NiAu3", "space_group": "P4/mmm", "property": "Bader charges", "method": {"name": "r²SCAN, with Bader's analysis of the density", "program": "our DFT code", "known_error": "In our tests on over 100 crystals, our DFT code's and VASP's mean charges of an element differed by 0.01 e in the median, and by about 0.3 e at most, in perchlorates, where our DFT code's match a calculation with all the electrons."}, "notes": ["Sites are numbered by element in the order of the structure's list, and are given only where an element's atoms differ by 0.05 e or more.", "A Bader charge is not an oxidation state: in a salt it's usually smaller, and in an alloy it also counts how the atoms share the space.", "Our own script averages the atoms' charges, and gives any maximum of the density on a bond between two like atoms of a non-metal or metalloid to those atoms.", "Electrons between the atoms, as in an electride, count as an atom's unless the density has a maximum there.", "The values leave out spin–orbit coupling."], "structure": {"cell": {"a": 3.303, "c": 13.523}, "sites": [["Sc", "2g", 0, 0, 0.1118], ["Sc", "2g", 0, 0, 0.3705], ["Ni", "1c", 0.5, 0.5, 0], ["Au", "1d", 0.5, 0.5, 0.5], ["Au", "2h", 0.5, 0.5, 0.2415]], "relaxed_in": "r²SCAN", "starting_structure": "a calculated one from the Alexandria database"}, "values": {"mean_charges_e": {"Sc": 1.61, "Ni": -1.54, "Au": -1.63}, "charges_of_unlike_sites_e": {"Sc1": 1.57, "Sc2": 1.65}, "mean_basin_volumes_Å3": {"Sc": 11.0, "Ni": 21.9, "Au": 27.2}}, "ground_state": {"method": "r²SCAN", "program": "our DFT code", "energy_above_hull_meV_per_atom": 17, "magnetic_order": "none"}, "run_times": {"this_property": ["Our DFT code, r²SCAN single point with Bader charges (8 atoms, 676 k-points): 23 s on 4 vCPUs (AMD EPYC)."]}}